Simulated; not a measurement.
{"formula": "KIF4", "space_group": "I4/mcm", "property": "effective masses", "method": {"name": "r²SCAN without spin–orbit coupling or phonons, as the bare bands' conductivity masses, averaged over each edge's carriers at 300 K", "program": "The DFT code and BoltzTraP2 26.3.1", "known_error": "We have no test on bands as narrow as its holes', whose masses depend strongly on the functional, and whose real carriers often hop as small polarons, while in our tests the electrons' masses of 12 semiconductors were 8% off HSE06's."}, "notes": ["A carrier's mass is the harmonic mean over directions.", "The distance to the next band is the least at one k-point, among the states within 0.1 eV of the edge.", "Spin–orbit coupling on its heavy atoms can change the masses markedly.", "Spin–orbit coupling splits a degenerate valence top, and can make the holes' density-of-states mass lighter.", "Values are capped at 50 mₑ. A heavier mass is only rough, and the interpolation's noise can make it far too light.", "Coordinates of k are in the reciprocal axes of the conventional cell.", "The remaining notes are on the crystal's structure and ground state.", "The gap of a halide in r²SCAN is typically 25 to 35% too narrow, by our tests."], "caution": "Some of these results are doubtful; see the notes after them.", "values": {"electron_mass_mₑ": 1.1, "electron_masses_by_direction_mₑ": {"in the ab plane": 1.0, "along c": 1.1}, "electron_density_of_states_mass_mₑ": 1.0, "effective_density_of_conduction_states_at_300_K_per_cm3": 2.6e+19, "conduction_bottom_at": "zone-boundary point k = (0, 0, 1)", "distance_to_the_next_conduction_band_eV": 0.39, "hole_mass_mₑ": "over 50", "hole_masses_by_direction_mₑ": {"in the ab plane": "over 50", "along c": "over 50"}, "hole_density_of_states_mass_mₑ": "over 50", "valence_top_at": "Γ", "distance_to_the_next_valence_band_eV": 0.0}, "structure": {"cell": {"a": 6.338, "c": 11.369}, "sites": [["K", "4a", 0, 0, 0.25], ["I", "4d", 0, 0.5, 0], ["F", "16l", 0.1593, 0.6593, 0.1284]], "relaxed_in": "r²SCAN", "starting_structure": "a calculated one, made by putting other elements into a structure from the Materials Project or the Crystallography Open Database and relaxing it with the learned potential PET-OMat"}, "ground_state": {"method": "r²SCAN", "program": "dft", "energy_above_hull_meV_per_atom": 0, "magnetic_order": "none"}, "notes_on_the_results": {"notes": ["Holes, whose edge lies at Γ: 160 mₑ in the ab plane and 310 along c, with a harmonic mean of 190. Their density-of-states mass, with all bands and valleys, is 57 mₑ. Two bands meet at the edge, to within 5 meV.", "HSE06 puts the valence top at zone-boundary point k = (0.5, 0.5, 0), so the holes' masses may differ from these.", "A check of the slopes at some points suggests that the interpolation makes the holes about 9% too heavy."]}, "run_times": {"this_property": ["r²SCAN single point with band energies, 3 runs (12 atoms, 36 k-points): from 7 s (bands at 1 k-point) to 11 s (bands at 45 k-points) on 4 vCPUs (Intel Xeon), summing to 28 s.", "r²SCAN single point with band energies, 3 runs (12 atoms, 36 k-points): from 6 s to 23 s (both of those: bands at 320 k-points) on 16 vCPUs, summing to 42 s.", "BoltzTraP2, band interpolation and Boltzmann transport (12 atoms, 4 bands, 125 irreducible k-points): 5 s on 4 vCPUs (AMD EPYC).", "Together these used 13 vCPU-minutes."]}}